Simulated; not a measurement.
{"subject": "Diffusion of Nb in place of Si, with one Si vacancy, along the (112)[1-10] symmetric tilt boundary of WSi2 (C11b)", "series": ["Vacancies, alone or with a guest, diffusing along the (112)[1-10] symmetric tilt boundary of WSi2 (C11b), in which the moving element changes", "Diffusion of Nb in place of Si, with one Si vacancy, along grain boundaries of WSi2 (C11b), in which the boundary changes"], "method": "Plane-wave PAW r²SCAN, at a cutoff of 330 eV, with no spin–orbit coupling, zero-point energy, tunnelling or entropy. The periodic cell has 168 sites and one defect, 9.1 Å from its images. Its size is fixed, as are the atoms at its second boundary, 14.1 Å away. The perfect crystal's cell has 81 sites, and meshes that are about as dense. A learned potential proposed the defect's forms and the hops between them, some of several atoms at once, within about 4.5 Å of the boundary. An optimiser of ours then relaxed on r²SCAN's forces the forms that might be lowest, and the forms and saddles of the lowest routes, aiming at 0.03 eV/Å, on 5 k-points and with a Gaussian smearing of 0.25 eV. Those runs had no spin. It passed by those of the host's hops that the potential, corrected by the case's DFT results, put about 0.3 eV or more under their route's top. Hops in which atoms pass from site to site in a ring round the cell, or that take an antisite about half its width from the rest of the defect, were left out. Each relaxed hop was traced from end to end, in steps that move no atom by more than about 1 Å, so a short one may have no points but its ends and its top. No frequencies were calculated. Each energy is a single point on 24 k-points, with a search for lower electronic states, extrapolated from a smearing of 0.15 eV. There the program solves a few k-points and interpolates to the rest, and the search's trials take a coarser mesh. The other methods are such single points on r²SCAN's deciding structures, on 24 k-points, scaled to their own volume of WSi2: PBEsol (330 eV, lengths × 0.9988) and RPBE (330 eV, lengths × 1.011). Lengths, charges and moments are r²SCAN's. A route is a chain of hops that carries Nb on without end, at least partly along the named direction, and its migration barrier is its highest point over that defect's lowest form. A guest and its vacancy or extra atom travel together, within about half the cell's width, so routes on which they part are left out. Of the host's atoms only Si was sent from site to site, so forms and routes with antisites weren't sought, though any that turned up count. They could raise or lower the barrier. Each migration barrier counts from the lowest state in its own cell, so where the boundary binds the mover it can have a higher one than the crystal and still carry more.", "known_errors": "In random cases without a gap, a second search, twice as hard and on another potential, changed the easiest direction's value by 0.03 eV on average (2% of the mean value), and by over 0.1 eV in 4 of 32, and the other direction's by 0.02 eV on average (1% of the mean value), and by over 0.1 eV in 3 of 32. In tests, mostly of metals' grain boundaries, a new search in a cell of about twice the area changed the easiest direction's value by 0.15 eV on average (8% of the mean value), and by over 0.1 eV in 7 of 12, and the other direction's by 0.13 eV on average (6% of the mean value), and by over 0.1 eV in 3 of 11. One ordered boundary or interface at 0 K isn't a real one, which is more disordered and has many routes. In MoSi2 and WSi2 a defect's energy can converge slowly with the cell's size. So a weak binding's sign may differ at a lower coverage. For Si sites at this twin the two cells' errors mostly cancel, so the perfect crystal's usual cell is kept. ", "lab_check": "Too few measurements could be compared to pass or fail our migration barriers in conducting compounds. The mean error of r²SCAN was 1.56 eV for 3 loosely measured activation energies of guests in films of TiN (205% of their size, with all of ours too high). Such measurements disagree widely, and a film may have open gaps between its grains.", "clean_boundary": {"method": "r²SCAN", "crystal": "C11b", "disorientation_deg": 60.27, "energy_J_m2": 1.663, "excess_volume_A": 0.39, "work_of_separation_J_m2": 3.43, "roomiest_hole_radius_A": 2.3, "roomiest_hole_radius_in_the_bulk_A": 1.74, "repeat_in_coincidence_cells": 1, "found_by": "A search of 8,055 trials on interatomic potentials, ranked by the learned PET-MAD, varied the grains' slide, the boundary's number of atoms and its repeat, at the crystal's composition. r²SCAN relaxed the lowest candidates, and this is the lowest of those that ended soundly, or the simplest that ties with it. Another form lies within 3% of its energy."}, "doubts": ["Some of these results are doubtful; see the notes after them."], "in_the_perfect_crystal": [{"defect": "Nb in place of Si, with one Si vacancy", "searched": {"PET-MAD": {"starts": 42, "forms": 10, "paths": 18}, "r²SCAN": {"forms": 2, "paths": 2}}, "forms": [{"form": "A", "Nb": {"neighbours_A": {"W": [2.51, 2.56, 2.86, 2.87], "Si": [2.62, 2.62, 2.72, 2.73, 2.9, 3.06]}, "next_atom_beyond_those_A": 3.33, "Voronoi_volume_A3": 16.6, "from_the_nearest_Si_site_A": 0.74, "Bader_charge_e": 1.04}, "emptiest_Si_site_before_it_was_emptied": {"neighbours_A": {"Si": [2.58, 2.63, 2.63, 2.63, 2.63, 3.21, 3.21, 3.21, 3.21], "W": [2.61, 2.61, 2.61, 2.61, 2.61]}, "next_atom_beyond_those_A": 4.12, "Voronoi_volume_A3": 13.4}, "nearest_atom_to_that_site_now_A": 1.89, "Nb_to_that_A": 1.89, "over_the_lowest_form_eV": {"r²SCAN": 0.0}}, {"form": "B", "Nb": {"neighbours_A": {"W": [2.64, 2.65, 2.65, 2.7, 2.7], "Si": [2.64, 2.64, 2.65, 2.7, 2.7, 3.19, 3.19, 3.31]}, "next_atom_beyond_those_A": 4.04, "Voronoi_volume_A3": 14.3, "from_the_nearest_Si_site_A": 0.06, "Bader_charge_e": 0.95}, "emptiest_Si_site_before_it_was_emptied": {"neighbours_A": {"Si": [2.58, 2.63, 2.63, 2.63, 2.63, 3.21, 3.21, 3.21, 3.21], "W": [2.61, 2.61, 2.61, 2.61, 2.61]}, "next_atom_beyond_those_A": 4.12, "Voronoi_volume_A3": 13.4}, "nearest_atom_to_that_site_now_A": 2.47, "Nb_to_that_A": 3.15, "over_the_lowest_form_eV": {"r²SCAN": 1.33}}], "main_hops": [{"hop": 1, "between_forms": ["A", "A"], "atoms_that_move_A": [["Nb", 1.16]], "Nb_at_the_top": {"neighbours_A": {"W": [2.49, 2.49], "Si": [2.64, 2.64, 2.64, 2.64]}, "next_atom_beyond_those_A": 3.19, "Voronoi_volume_A3": 17.0, "Bader_charge_e": 1.05}, "top_over_its_two_ends_eV": {"r²SCAN": [0.33, 0.33]}, "top_over_the_lowest_form_eV": {"r²SCAN": 0.33}}, {"hop": 2, "between_forms": ["A", "B"], "atoms_that_move_A": [["Si", 2.41]], "Si_at_the_top": {"neighbours_A": {"W": [2.39, 2.5, 2.67], "Si": [2.39, 2.5], "Nb": [2.67]}, "next_atom_beyond_those_A": 2.97, "Voronoi_volume_A3": 16.1, "Bader_charge_e": -0.05}, "top_over_its_two_ends_eV": {"r²SCAN": [1.59, 0.27]}, "top_over_the_lowest_form_eV": {"r²SCAN": 1.59}}], "lowest_route_in_any_direction": {"hops_in_a_repeat": 10, "repeat_A": 4.54, "highest_hop": 2, "migration_barrier_eV": {"r²SCAN": 1.59, "PBEsol": 1.55, "RPBE": 1.47}}}], "at_the_boundary": [{"defect": "Nb in place of Si, with one Si vacancy", "searched": {"PET-MAD": {"starts": 96, "forms": 76, "paths": 150}, "r²SCAN": {"forms": 24, "paths": 20, "further_tops_looked_at": 13}}, "forms": [{"form": "A", "Nb": {"height_A": 0.0, "neighbours_A": {"Si": [2.73, 2.73, 2.73, 2.73], "W": [2.8, 2.8, 2.87, 2.87]}, "next_atom_beyond_those_A": 3.2, "Voronoi_volume_A3": 18.2, "from_the_nearest_Si_site_A": 1.21, "Bader_charge_e": 1.09}, "emptiest_Si_site_before_it_was_emptied": {"height_A": 1.12, "neighbours_A": {"Si": [2.24, 2.44, 2.61, 2.61, 3.0, 3.0], "W": [2.46, 2.56, 2.73, 2.73]}, "next_atom_beyond_those_A": 3.58, "Voronoi_volume_A3": 14.0}, "nearest_atom_to_that_site_now_A": 1.35, "Nb_to_that_A": 5.1, "host_atoms_well_off_their_sites": 2, "over_the_lowest_form_eV": {"r²SCAN": 0.0}}, {"form": "B", "Nb": {"height_A": 0.01, "neighbours_A": {"Si": [2.63, 2.72, 2.72, 2.73, 2.73], "W": [2.74, 2.76, 2.92, 2.92]}, "next_atom_beyond_those_A": 3.38, "Voronoi_volume_A3": 17.6, "from_the_nearest_Si_site_A": 1.27, "Bader_charge_e": 1.09}, "emptiest_Si_site_before_it_was_emptied": {"height_A": 1.12, "neighbours_A": {"Si": [2.24, 2.44, 2.61, 2.61, 3.0, 3.0], "W": [2.46, 2.56, 2.73, 2.73]}, "next_atom_beyond_those_A": 3.58, "Voronoi_volume_A3": 14.0}, "nearest_atom_to_that_site_now_A": 1.63, "Nb_to_that_A": 4.04, "host_atoms_well_off_their_sites": 1, "over_the_lowest_form_eV": {"r²SCAN": 0.74}}, {"form": "C", "Nb": {"height_A": 0.01, "neighbours_A": {"Si": [2.6, 2.72, 2.72, 2.76, 2.77], "W": [2.7, 2.73, 2.93, 2.93]}, "next_atom_beyond_those_A": 3.44, "Voronoi_volume_A3": 17.6, "from_the_nearest_Si_site_A": 1.33}, "emptiest_Si_site_before_it_was_emptied": {"height_A": 1.12, "neighbours_A": {"Si": [2.24, 2.44, 2.61, 2.61, 3.0, 3.0], "W": [2.46, 2.56, 2.73, 2.73]}, "next_atom_beyond_those_A": 3.58, "Voronoi_volume_A3": 14.0}, "nearest_atom_to_that_site_now_A": 1.8, "Nb_to_that_A": 4.73, "host_atoms_well_off_their_sites": 1, "over_the_lowest_form_eV": {"r²SCAN": 1.15}}, {"form": "D", "Nb": {"height_A": 1.32, "neighbours_A": {"W": [2.53, 2.64, 2.84, 2.87], "Si": [2.59, 2.8, 2.81, 2.82, 2.83, 2.88]}, "next_atom_beyond_those_A": 3.26, "Voronoi_volume_A3": 16.5, "from_the_nearest_Si_site_A": 0.65}, "emptiest_Si_site_before_it_was_emptied": {"height_A": 1.12, "neighbours_A": {"Si": [2.24, 2.44, 2.61, 2.61, 3.0, 3.0], "W": [2.46, 2.56, 2.73, 2.73]}, "next_atom_beyond_those_A": 3.58, "Voronoi_volume_A3": 14.0}, "nearest_atom_to_that_site_now_A": 1.78, "Nb_to_that_A": 1.96, "host_atoms_well_off_their_sites": 2, "over_the_lowest_form_eV": {"r²SCAN": 1.97}}, {"form": "E", "Nb": {"height_A": 1.28, "neighbours_A": {"Si": [2.43, 2.44, 2.7, 2.7, 2.85, 2.85], "W": [2.48, 2.62, 2.84, 2.84]}, "next_atom_beyond_those_A": 3.77, "Voronoi_volume_A3": 14.7, "from_the_nearest_Si_site_A": 0.2, "Bader_charge_e": 0.75}, "emptiest_Si_site_before_it_was_emptied": {"height_A": 1.12, "neighbours_A": {"Si": [2.24, 2.44, 2.61, 2.61, 3.0, 3.0], "W": [2.46, 2.56, 2.73, 2.73]}, "next_atom_beyond_those_A": 3.58, "Voronoi_volume_A3": 14.0}, "nearest_atom_to_that_site_now_A": 1.53, "Nb_to_that_A": 5.01, "over_the_lowest_form_eV": {"r²SCAN": 3.33}}, {"form": "F", "Nb": {"height_A": 0.39, "neighbours_A": {"Si": [2.49], "W": [2.61, 2.63, 2.64]}, "next_atom_beyond_those_A": 2.91, "Voronoi_volume_A3": 17.4, "from_the_nearest_Si_site_A": 0.8, "Bader_charge_e": 0.9}, "emptiest_Si_site_before_it_was_emptied": {"height_A": 1.12, "neighbours_A": {"Si": [2.24, 2.44, 2.61, 2.61, 3.0, 3.0], "W": [2.46, 2.56, 2.73, 2.73]}, "next_atom_beyond_those_A": 3.58, "Voronoi_volume_A3": 14.0}, "nearest_atom_to_that_site_now_A": 1.69, "Nb_to_that_A": 4.45, "host_atoms_well_off_their_sites": 1, "over_the_lowest_form_eV": {"r²SCAN": 3.48}}], "main_hops": [{"hop": 1, "between_forms": ["C", "D"], "atoms_that_move_A": [["Si", 2.27], ["Nb", 2.15], ["Si", 1.92], ["Si", 1.16]], "Nb_at_the_top": {"height_A": 1.06, "neighbours_A": {"Si": [2.48, 2.64, 2.67, 2.7, 2.75], "W": [2.48, 2.67]}, "next_atom_beyond_those_A": 3.09, "Voronoi_volume_A3": 16.9}, "top_over_its_two_ends_eV": {"r²SCAN": [1.98, 1.16]}, "top_over_the_lowest_form_eV": {"r²SCAN": 3.13}}, {"hop": 2, "between_forms": ["B", "F"], "atoms_that_move_A": [["Nb", 3.58], ["Si", 2.3], ["Si", 2.01]], "Nb_at_the_top": {"height_A": 0.01, "neighbours_A": {"W": [2.56, 2.63, 2.64, 2.7], "Si": [2.57]}, "next_atom_beyond_those_A": 3.14, "Voronoi_volume_A3": 18.1, "Bader_charge_e": 0.88, "moment_muB": 0.01}, "top": "A saddle that converged only to 0.22 eV/Å.", "top_over_its_two_ends_eV": {"r²SCAN": [3.29, 0.56]}, "top_over_the_lowest_form_eV": {"r²SCAN": 4.04}}, {"hop": 3, "between_forms": ["E", "F"], "atoms_that_move_A": [["Si", 2.36], ["Nb", 0.92]], "Nb_at_the_top": {"height_A": 1.2, "neighbours_A": {"Si": [2.34, 2.5, 2.59, 2.59], "W": [2.43, 2.6, 2.83]}, "next_atom_beyond_those_A": 3.06, "Voronoi_volume_A3": 15.1, "Bader_charge_e": 0.63}, "top_over_its_two_ends_eV": {"r²SCAN": [1.71, 1.56]}, "top_over_the_lowest_form_eV": {"r²SCAN": 5.04}}], "lowest_route_along_[1-10]": {"hops_in_a_repeat": 12, "repeat_A": {"[1-10]": 4.54, "[11-1]": 0.0}, "highest_hop": 1, "migration_barrier_eV": {"r²SCAN": 3.13, "PBEsol": 3.07, "RPBE": 2.83}}, "lowest_route_along_[11-1]": {"hops_in_a_repeat": 8, "repeat_A": {"[1-10]": 0.0, "[11-1]": 4.51}, "highest_hop": 3, "migration_barrier_eV": {"r²SCAN": 5.04, "PBEsol": 4.78, "RPBE": 4.55}}}], "result": {"in the perfect crystal": {"migration_barrier_eV": {"r²SCAN": 1.59, "PBEsol": 1.55, "RPBE": 1.47}}, "along [1-10]": {"migration_barrier_eV": {"r²SCAN": 3.13, "PBEsol": 3.07, "RPBE": 2.83}}, "along [11-1]": {"migration_barrier_eV": {"r²SCAN": 5.04, "PBEsol": 4.78, "RPBE": 4.55}}, "segregation_energy_eV_negative_if_bound": {"r²SCAN": -3.03, "PBEsol": -3.11, "RPBE": -2.77}, "easiest_top_over_the_lowest_state_in_the_perfect_crystal_eV": {"r²SCAN": 0.1, "PBEsol": -0.04, "RPBE": 0.06}, "easiest_direction_less_the_perfect_crystal_eV": {"r²SCAN": 1.53, "PBEsol": 1.52, "RPBE": 1.36}, "agreement": "The methods agree on the sign. In r²SCAN, PBEsol and RPBE the migration barrier is higher along the boundary. They span 0.17 eV, or 11% of the largest.", "with_the_segregation_energy_counted": {"about": "That difference plus the segregation energy is the change in the activation energy of the flux that this defect carries, while it's dilute and in equilibrium with the perfect crystal. A strongly bound one soon fills its sites, and then gains less. Another defect may carry more.", "easiest_direction_less_the_perfect_crystal_eV": {"r²SCAN": -1.49, "PBEsol": -1.6, "RPBE": -1.41}, "agreement": "The methods agree on the sign. In r²SCAN, PBEsol and RPBE that flux has a lower activation energy along the boundary. They span 0.19 eV, or 12% of the largest."}, "log10_rates": {"about": "The common logarithm of (kT/h) exp(−E/kT), per second, with that migration barrier as E. The prefactor is assumed, and entropies and correlation are left out, so it may be off by a few powers of ten. It's for a defect that is already there.", "at_100_C": {"easiest direction": {"r²SCAN": -29.4, "PBEsol": -28.6, "RPBE": -25.3, "spread": 4.1}, "perfect crystal": {"r²SCAN": -8.6, "PBEsol": -8.0, "RPBE": -7.0, "spread": 1.6}}, "at_400_C": {"easiest direction": {"r²SCAN": -10.3, "PBEsol": -9.8, "RPBE": -8.0, "spread": 2.3}, "perfect crystal": {"r²SCAN": 1.2, "PBEsol": 1.5, "RPBE": 2.1, "spread": 0.9}}}}, "structures": {"of": "Nb in place of Si, with one Si vacancy, at the boundary, relaxed in r²SCAN", "cell_A": [[9.0838, 0.0, 0.0], [4.5419, 9.0292, 0.0], [0.0, 0.0, 28.2656]], "boundary_at_z_A": 14.13, "symbols": "W W W W Si Si Si Si Si Si Si Si Si Si Si Si Si Si Si Si W W W W W W W W W W W W W W W W W W W W W W W W W W W W W W W W W W W W W W W W W W W W W W W W W W W W Si Si Si Si Si Si Si Si Si Si Si Si Si Si Si Si Si Si Si Si Si Si Si Si Si Si Si Si Si Si Si Si Si Si Si Si Si Si Si Si Si Si Si Si Si Si Si Si Si Si Si Si Si Si Si Si Si Si Si Si Si Si Si Si Si Si Si Si Si Si Si Si Si Si Si Si Si Si Si Si Si Si Si Si Si Si Si Si Si Si Si Si Si Si Nb", "lowest_form_A": [[1.14, 0.5, 0.0], [5.68, 0.5, 0.0], [5.68, 5.01, 0.0], [10.22, 5.01, 0.0], [3.41, 3.99, 1.12], [1.14, 2.72, 1.34], [1.14, 2.72, 26.92], [3.41, 3.99, 27.15], [7.95, 3.99, 1.12], [5.68, 2.72, 1.34], [5.68, 2.72, 26.92], [7.95, 3.99, 27.15], [7.95, 8.51, 1.12], [5.68, 7.23, 1.34], [5.68, 7.23, 26.92], [7.95, 8.51, 27.15], [12.49, 8.51, 1.12], [10.22, 7.23, 1.34], [10.22, 7.23, 26.92], [12.49, 8.51, 27.15], [3.41, 1.68, 2.22], [1.14, 2.81, 4.11], [3.4, 3.95, 6.12], [1.13, 0.56, 8.04], [3.4, 1.7, 10.04], [1.13, 2.8, 11.96], [3.57, 3.9, 14.13], [1.13, 2.8, 16.3], [3.4, 1.7, 18.22], [1.13, 0.56, 20.23], [3.4, 3.95, 22.14], [1.14, 2.81, 24.16], [3.41, 1.68, 26.05], [7.95, 1.68, 2.22], [5.68, 2.81, 4.11], [7.95, 3.95, 6.12], [5.68, 0.56, 8.06], [7.95, 1.7, 10.04], [5.68, 2.82, 11.93], [7.78, 3.9, 14.13], [5.68, 2.82, 16.33], [7.95, 1.7, 18.22], [5.68, 0.56, 20.21], [7.95, 3.95, 22.14], [5.68, 2.81, 24.16], [7.95, 1.68, 26.05], [7.95, 6.19, 2.22], [5.68, 7.32, 4.11], [7.95, 8.46, 6.12], [5.68, 5.08, 8.04], [7.94, 6.21, 10.05], [5.68, 7.32, 11.92], [7.88, 8.46, 14.13], [5.68, 7.32, 16.35], [7.94, 6.21, 18.21], [5.68, 5.08, 20.23], [7.95, 8.46, 22.15], [5.68, 7.32, 24.16], [7.95, 6.19, 26.05], [12.49, 6.19, 2.22], [10.22, 7.32, 4.11], [12.49, 8.46, 6.12], [10.22, 5.08, 8.07], [12.49, 6.21, 10.05], [10.22, 7.4, 11.9], [12.55, 8.46, 14.13], [10.22, 7.4, 16.36], [12.49, 6.21, 18.21], [10.22, 5.08, 20.19], [12.49, 8.46, 22.15], [10.22, 7.32, 24.15], [12.49, 6.19, 26.05], [1.14, 0.54, 2.78], [3.4, 3.94, 3.57], [3.41, 1.68, 4.77], [1.14, 0.55, 5.44], [1.14, 2.82, 6.74], [3.4, 1.68, 7.43], [3.4, 3.97, 8.75], [1.13, 2.85, 9.42], [1.14, 0.57, 10.6], [5.68, 5.02, 13.0], [1.13, 0.48, 13.01], [1.13, 0.48, 15.26], [3.45, 1.7, 15.54], [3.37, 3.96, 16.84], [1.13, 0.57, 17.66], [1.13, 2.85, 18.84], [3.4, 3.97, 19.52], [3.4, 1.69, 20.83], [1.14, 2.82, 21.52], [1.14, 0.55, 22.82], [3.41, 1.68, 23.49], [3.4, 3.94, 24.7], [1.14, 0.54, 25.49], [5.68, 0.54, 2.78], [7.95, 3.94, 3.57], [7.95, 1.68, 4.77], [5.68, 0.55, 5.45], [5.68, 2.82, 6.74], [7.95, 1.69, 7.43], [7.95, 3.97, 8.75], [5.68, 2.8, 9.38], [5.68, 0.59, 10.76], [7.98, 3.96, 11.43], [7.9, 1.7, 12.73], [3.45, 1.7, 12.73], [10.22, 6.81, 14.13], [7.9, 1.7, 15.54], [7.98, 3.96, 16.84], [5.68, 0.59, 17.51], [5.68, 2.8, 18.89], [7.95, 3.97, 19.52], [7.95, 1.69, 20.83], [5.68, 2.82, 21.52], [5.68, 0.55, 22.81], [7.95, 1.68, 23.49], [7.95, 3.94, 24.7], [5.68, 0.54, 25.49], [5.68, 5.06, 2.78], [7.95, 8.46, 3.57], [7.95, 6.2, 4.77], [5.68, 5.06, 5.44], [5.68, 7.34, 6.74], [7.95, 6.2, 7.44], [7.95, 8.48, 8.75], [5.68, 7.34, 9.39], [5.68, 5.05, 10.58], [7.96, 8.48, 11.4], [7.93, 6.23, 12.77], [5.68, 5.02, 15.26], [7.93, 6.23, 15.5], [7.96, 8.48, 16.86], [5.68, 5.05, 17.68], [5.68, 7.34, 18.87], [7.95, 8.48, 19.52], [7.95, 6.2, 20.83], [5.68, 7.34, 21.53], [5.68, 5.06, 22.83], [7.95, 6.2, 23.49], [7.95, 8.46, 24.7], [5.68, 5.06, 25.49], [10.22, 5.06, 2.78], [12.49, 8.46, 3.57], [12.49, 6.2, 4.77], [10.22, 5.06, 5.46], [10.22, 7.34, 6.74], [12.49, 6.2, 7.44], [12.48, 8.48, 8.75], [10.22, 7.32, 9.36], [10.22, 5.13, 10.8], [12.48, 8.48, 11.4], [12.5, 6.23, 12.77], [3.37, 3.96, 11.43], [10.22, 4.29, 14.13], [12.5, 6.23, 15.5], [12.48, 8.48, 16.86], [10.22, 5.13, 17.47], [10.22, 7.32, 18.9], [12.48, 8.48, 19.52], [12.49, 6.2, 20.83], [10.22, 7.34, 21.53], [10.22, 5.06, 22.81], [12.49, 6.2, 23.49], [12.49, 8.46, 24.7], [10.22, 5.06, 25.49], [5.68, 0.98, 14.13]], "top_of_the_easiest_route_A": [[1.14, 0.5, 0.0], [5.68, 0.5, 0.0], [5.68, 5.01, 0.0], [10.22, 5.01, 0.0], [3.41, 3.99, 1.12], [1.14, 2.72, 1.34], [1.14, 2.72, 26.92], [3.41, 3.99, 27.15], [7.95, 3.99, 1.12], [5.68, 2.72, 1.34], [5.68, 2.72, 26.92], [7.95, 3.99, 27.15], [7.95, 8.51, 1.12], [5.68, 7.23, 1.34], [5.68, 7.23, 26.92], [7.95, 8.51, 27.15], [12.49, 8.51, 1.12], [10.22, 7.23, 1.34], [10.22, 7.23, 26.92], [12.49, 8.51, 27.15], [3.41, 1.67, 2.22], [1.14, 2.78, 4.11], [3.42, 3.9, 6.12], [1.15, 0.5, 8.06], [3.44, 1.62, 10.05], [1.15, 2.8, 11.95], [3.44, 3.93, 14.13], [0.98, 3.0, 16.46], [3.37, 1.77, 18.22], [1.12, 0.61, 20.2], [3.39, 3.99, 22.15], [1.13, 2.83, 24.16], [3.4, 1.69, 26.05], [7.95, 1.67, 2.22], [5.68, 2.78, 4.11], [7.96, 3.9, 6.12], [5.69, 0.5, 8.05], [7.96, 1.63, 10.04], [5.69, 2.71, 12.02], [7.97, 3.96, 14.15], [5.72, 2.97, 16.38], [7.92, 1.76, 18.23], [5.66, 0.62, 20.19], [7.94, 3.99, 22.15], [5.67, 2.83, 24.16], [7.94, 1.69, 26.05], [7.95, 6.18, 2.22], [5.68, 7.29, 4.11], [7.96, 8.41, 6.12], [5.69, 5.01, 8.04], [7.97, 6.13, 10.03], [5.71, 7.18, 11.88], [8.19, 8.35, 14.03], [5.69, 7.41, 16.27], [7.93, 6.3, 18.23], [5.66, 5.14, 20.23], [7.94, 8.51, 22.14], [5.67, 7.35, 24.16], [7.94, 6.2, 26.05], [12.5, 6.18, 2.22], [10.23, 7.29, 4.11], [12.5, 8.41, 6.12], [10.24, 5.02, 8.04], [12.51, 6.13, 10.03], [10.25, 7.24, 11.91], [12.5, 8.39, 14.1], [10.23, 7.34, 16.32], [12.49, 6.27, 18.22], [10.2, 5.14, 20.24], [12.48, 8.51, 22.14], [10.21, 7.35, 24.16], [12.48, 6.2, 26.05], [1.14, 0.52, 2.77], [3.41, 3.92, 3.56], [3.42, 1.65, 4.77], [1.15, 0.51, 5.45], [1.15, 2.77, 6.74], [3.42, 1.63, 7.43], [3.42, 3.89, 8.73], [1.15, 2.74, 9.41], [1.14, 0.5, 10.77], [3.43, 3.88, 11.4], [3.24, 1.58, 12.64], [1.21, -0.56, 13.9], [4.77, 1.73, 14.55], [3.37, 3.95, 16.85], [1.07, 0.64, 17.53], [1.1, 2.88, 18.94], [3.39, 4.03, 19.52], [3.39, 1.74, 20.81], [1.12, 2.87, 21.54], [1.12, 0.58, 22.81], [3.4, 1.72, 23.49], [3.4, 3.97, 24.7], [1.13, 0.56, 25.49], [5.68, 0.52, 2.77], [7.96, 3.92, 3.56], [7.96, 1.65, 4.77], [5.69, 0.51, 5.44], [5.69, 2.77, 6.74], [7.96, 1.63, 7.44], [7.97, 3.89, 8.73], [5.69, 2.73, 9.41], [5.71, 0.49, 10.68], [7.96, 3.86, 11.4], [8.09, 1.67, 12.87], [5.91, 0.31, 13.2], [7.95, 1.74, 15.49], [7.88, 4.06, 16.92], [5.66, 0.66, 17.46], [5.64, 2.87, 18.89], [7.92, 4.03, 19.54], [7.93, 1.73, 20.83], [5.66, 2.87, 21.52], [5.66, 0.59, 22.81], [7.94, 1.72, 23.49], [7.94, 3.97, 24.7], [5.67, 0.56, 25.48], [5.68, 5.04, 2.77], [7.96, 8.43, 3.56], [7.96, 6.17, 4.77], [5.69, 5.02, 5.44], [5.69, 7.29, 6.73], [7.96, 6.14, 7.43], [7.96, 8.41, 8.73], [5.7, 7.28, 9.36], [5.7, 4.98, 10.61], [7.98, 8.38, 11.37], [8.01, 6.17, 12.75], [5.72, 4.94, 13.03], [5.71, 5.11, 15.26], [8.0, 6.29, 15.48], [8.05, 8.57, 16.77], [5.65, 5.18, 17.67], [5.67, 7.42, 18.84], [7.93, 8.55, 19.49], [7.93, 6.26, 20.83], [5.66, 7.39, 21.52], [5.66, 5.1, 22.83], [7.94, 6.23, 23.49], [7.94, 8.48, 24.7], [5.67, 5.07, 25.49], [10.22, 5.04, 2.77], [12.5, 8.43, 3.57], [12.5, 6.17, 4.77], [10.23, 5.02, 5.44], [10.23, 7.29, 6.74], [12.5, 6.15, 7.43], [12.51, 8.42, 8.74], [10.24, 7.27, 9.38], [10.24, 4.98, 10.6], [12.54, 8.41, 11.41], [12.5, 6.19, 12.78], [10.25, 4.96, 13.04], [10.22, 5.08, 15.27], [12.49, 6.27, 15.5], [12.45, 8.55, 16.76], [10.21, 5.19, 17.68], [10.21, 7.42, 18.85], [12.47, 8.54, 19.49], [12.48, 6.26, 20.83], [10.2, 7.39, 21.52], [10.21, 5.1, 22.83], [12.48, 6.23, 23.49], [12.48, 8.48, 24.7], [10.21, 5.07, 25.49], [2.26, 1.28, 15.19]]}, "notes_on_the_results": {"doubts": ["For Nb in place of Si, with one Si vacancy, at the boundary: its highest hop along [1-10] moves 4 atoms at once, by 7.5 Å in all, in a cell only 9.1 Å wide, so its barrier may depend on that width."]}, "run_times": ["search for forms and paths on the learned potential PET-MAD, 4 runs (167 atoms): 44 to 1,383 s each on 16 vCPUs (AMD EPYC, AMD EPYC 9755, Intel Xeon).", "r²SCAN relaxations of forms, paths and saddles in the DFT code, 24 runs (167 atoms): 8 to 125 s each on one H100.", "force constants on the learned potential PET-MAD, from which DFT's optimiser starts, 16 runs (167 atoms): 42 to 239 s each on 8 vCPUs (AMD EPYC, AMD EPYC 9755, Intel Xeon).", "search for forms and paths on the learned potential PET-MAD, 27 runs (80 to 167 atoms): 2 to 617 s each on 8 vCPUs (AMD EPYC, AMD EPYC 9755, Intel Xeon).", "r²SCAN single point, with a search for lower electronic states, in the DFT code, 9 runs (167 atoms): 34 to 56 s each on one H100.", "PBEsol stresses of the perfect crystal, for its lattice, in the DFT code (3 atoms): 22 s on 16 vCPUs (AMD EPYC).", "PBEsol single point, with a search for lower electronic states, in the DFT code, 3 runs (167 atoms): 20 to 28 s each on one H100.", "RPBE stresses of the perfect crystal, for its lattice, in the DFT code (3 atoms): 25 s on 16 vCPUs (AMD EPYC).", "RPBE single point, with a search for lower electronic states, in the DFT code, 3 runs (167 atoms): 20 to 37 s each on one H100.", "r²SCAN single point, with a search for lower electronic states, in the DFT code (168 atoms): 41 s on one H200.", "PBEsol single point, with a search for lower electronic states, in the DFT code (168 atoms): 23 s on one H200.", "RPBE single point, with a search for lower electronic states, in the DFT code (168 atoms): 29 s on one H200.", "r²SCAN relaxations of forms, paths and saddles in the DFT code, 3 runs (80 atoms): 178 to 301 s each on 8 vCPUs (AMD EPYC 9755).", "r²SCAN single point, with a search for lower electronic states, in the DFT code, 5 runs (80 to 81 atoms): 194 to 362 s each on 8 vCPUs (AMD EPYC, AMD EPYC 9755).", "PBEsol single point, with a search for lower electronic states, in the DFT code, 3 runs (80 to 81 atoms): 87 to 171 s each on 8 vCPUs (AMD EPYC, AMD EPYC 9755).", "RPBE single point, with a search for lower electronic states, in the DFT code, 3 runs (80 to 81 atoms): 119 to 211 s each on 8 vCPUs (AMD EPYC, AMD EPYC 9755)."]}